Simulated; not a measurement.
{"formula": "V11FeB8", "space_group": "P2/m", "property": "plasma frequency and Fermi velocity", "method": {"name": "r²SCAN", "program": "The DFT code and BoltzTraP2 26.3.1", "known_error": "In our tests on 28 metals, its plasma frequencies missed the measured ones by 13% in the median and were mostly too high, most of all in the magnets Fe and FeSn, at 1.7 and 2.6 times the measured."}, "notes": ["BoltzTraP2 interpolated the bands from 2080 irreducible k-points. The sums over the Fermi surface are at 300 K, without spin–orbit coupling. The plasma frequency is Drude's, unscreened. All electrons are taken to have one mean free path λ, which isn't calculated. Correlations that make electrons heavier are left out.", "These are the figures of the magnetic order that is given, and can change much with that order.", "The remaining notes are on the crystal's structure and ground state.", "r²SCAN puts the magnetic metals Cr, Fe and Co too low in energy beside many of their compounds, so one that has been made can seem unstable, most of all where that element is among its competing phases.", "r²SCAN can give a metal moments that are too large, or that the real one lacks, and can choose the wrong order."], "caution": "The crystal's structure or ground state is in some doubt; see the notes after the results.", "structure": {"cell": {"a": 5.679, "b": 3.006, "c": 11.341, "beta": 90.02}, "sites": [["V", "1a", 0, 0, 0], ["V", "2m", 0.4996, 0, 0.749], ["V", "2n", 0.1779, 0.5, 0.3407], ["V", "2n", 0.1781, 0.5, 0.8382], ["V", "2n", 0.3217, 0.5, 0.0897], ["V", "2n", 0.3209, 0.5, 0.5879], ["Fe", "1c", 0, 0, 0.5], ["B", "2m", 0.1107, 0, 0.6927], ["B", "2m", 0.1114, 0, 0.1961], ["B", "2m", 0.3899, 0, 0.4445], ["B", "2m", 0.3888, 0, 0.9443]], "relaxed_in": "r²SCAN", "starting_structure": "a calculated one from the Materials Project"}, "values": {"plasma_frequency_eV": 3.06, "rms_fermi_velocity_1e5_m_per_s": 3.12, "resistivity_times_mean_free_path_1e-16_ohm_m2": 18.1, "lowest_plasma_frequency_eV": 2.53, "highest_plasma_frequency_eV": 3.57, "resistivity_times_mean_free_path_along_best_axis_1e-16_ohm_m2": 13.6, "resistivity_times_mean_free_path_along_worst_axis_1e-16_ohm_m2": 25.5, "spin_polarisation_of_current_percent": -22}, "ground_state": {"method": "r²SCAN", "program": "dft", "energy_above_hull_meV_per_atom": 18, "magnetic_order": "ferromagnetic", "kind_of_order_is_decided_in_this_method": false}, "notes_on_the_results": {"notes": ["The plasma frequency is 3.57 eV along b, 3.00 at 3° from a and 2.53 at 3° from the normal to the ab plane, with a root mean square of 3.06.", "The resistivity times λ is 13.6 × 10⁻¹⁶ Ω m² along b, 18.7 along a and 25.5 along c, with a harmonic mean of 18.1.", "The mean plasma frequency is 1.91 eV for the majority spin and 2.40 eV for the minority spin, which add in squares. In these sums the two spins have 0.23 and 0.12 states per eV and atom, with root-mean-square velocities of 2.41 and 4.13 × 10⁵ m/s. With one relaxation time, the current's spin polarisation is 22%, in favour of the minority spin.", "The remaining notes are on the crystal's structure and ground state.", "The magnetic order is undecided, since the lowest states are too close to rank with confidence.", "A non-collinear magnetic order, of which none was calculated, is likely to be lower."]}, "run_times": {"this_property": ["r²SCAN single point with band energies, 12 runs (20 atoms, 512 k-points, spin-polarised): from 56 s (bands at 105 k-points) to 99 s (bands at 320 k-points) on 16 vCPUs (AMD EPYC), summing to 15 min.", "BoltzTraP2, band interpolation and Boltzmann transport, 4 runs (20 atoms, 23 bands): from 6 s (105 irreducible k-points) to 25 s (2,080 irreducible k-points) on 4 vCPUs (AMD EPYC), summing to 43 s.", "Together these used 4.0 vCPU-hours."]}}